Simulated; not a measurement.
{"formula": "Sr3Mn2AlO9", "space_group": "P-3m1", "property": "plasma frequency and Fermi velocity", "method": {"name": "r²SCAN+U (U = 1.7 eV on Mn)", "program": "The DFT code and BoltzTraP2 26.3.1", "known_error": "In our tests on 28 metals, its plasma frequencies missed the measured ones by 13% in the median and were mostly too high, most of all in the magnets Fe and FeSn, at 1.7 and 2.6 times the measured."}, "notes": ["BoltzTraP2 interpolated the bands from 204 irreducible k-points. The sums over the Fermi surface are at 300 K, without spin–orbit coupling. The plasma frequency is Drude's, unscreened. All electrons are taken to have one mean free path λ, which isn't calculated. Correlations that make electrons heavier are left out.", "These figures depend on the U, and this method can leave a real Mott insulator metallic.", "These are the figures of the magnetic order that is given, and can change much with that order.", "The remaining notes are on the crystal's structure and ground state.", "r²SCAN+U can choose the wrong magnetic order, or give one to a crystal that really has none."], "caution": "The crystal's structure or ground state is in some doubt; see the notes after the results.", "structure": {"cell": {"a": 5.372, "c": 6.589}, "sites": [["Sr", "1a", 0, 0, 0], ["Sr", "2d", "1/3", "2/3", 0.3316], ["Mn", "2d", "1/3", "2/3", 0.8295], ["Al", "1b", 0, 0, 0.5], ["O", "3e", 0.5, 0, 0], ["O", "6i", 0.1673, 0.8327, 0.6669]], "relaxed_in": "r²SCAN+U (U = 1.7 eV on Mn)", "starting_structure": "a calculated one from the Alexandria database"}, "values": {"plasma_frequency_eV": 1.39, "rms_fermi_velocity_1e5_m_per_s": 1.74, "resistivity_times_mean_free_path_1e-16_ohm_m2": 45.7, "lowest_plasma_frequency_eV": 0.58, "highest_plasma_frequency_eV": 1.65, "resistivity_times_mean_free_path_along_best_axis_1e-16_ohm_m2": 32.4, "resistivity_times_mean_free_path_along_worst_axis_1e-16_ohm_m2": 250}, "ground_state": {"method": "r²SCAN+U", "program": "dft", "energy_above_hull_meV_per_atom": 38, "magnetic_order": "antiferromagnetic", "kind_of_order_is_decided_in_this_method": false}, "notes_on_the_results": {"notes": ["The plasma frequency is 1.65 eV in the ab plane and 0.58 along c, with a root mean square of 1.39. On their own k-mesh, these sums have 0.27 states per eV and atom at the Fermi level.", "The resistivity times λ is 32.4 × 10⁻¹⁶ Ω m² in the ab plane and 250 along c, with a harmonic mean of 45.7.", "The remaining notes are on the crystal's structure and ground state.", "The magnetic order is undecided, since the lowest states are too close to rank with confidence.", "The ground state's Fermi level lies about 0.2 eV below a gap of about 1.5 eV, with 2 holes between them for every 30 atoms.", "The crystal comes out as a metal with its U, which suits insulators: a U favours moments, and an order of charges or orbitals that would open a gap can be missed."]}, "run_times": {"this_property": ["r²SCAN+U single point with band energies, 5 runs (30 atoms, 243 k-points, spin-polarised): from 34 s (bands at 31 k-points) to 3.1 min (bands at 320 k-points) on 16 vCPUs (Intel Xeon), summing to 11 min.", "BoltzTraP2, band interpolation and Boltzmann transport, 3 runs (30 atoms): from 3 s (24 bands, 69 irreducible k-points) to 5 s (22 bands, 31 irreducible k-points) on 4 vCPUs, summing to 12 s.", "Together these used 2.8 vCPU-hours."]}}